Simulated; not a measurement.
{"formula": "Li6H5F", "space_group": "C2/m", "property": "spin–orbit splittings at the band edges", "method": {"name": "r²SCAN with spin–orbit coupling", "program": "dft", "known_error": "In our tests on 11 semiconductors with no atom heavier than tellurium, r²SCAN's split-off energies were typically 5% under the measured ones (in Carrier and Wei, arXiv:cond-mat/0403409), while its gaps are usually too narrow, and its spin splittings have had only one test against measurement (Sakano et al., arXiv:1205.3005)."}, "notes": ["The bands, and so the gap, were made self-consistent with spin–orbit coupling, with no atom moved.", "The crystal has an inversion, which with time reversal keeps every level twofold, so no band's spins are split.", "Coordinates of k are in the reciprocal axes of the conventional cell.", "The remaining notes are on the crystal's structure and ground state.", "The gap in r²SCAN is typically 20 to 30% too narrow, by our tests."], "structure": {"cell": {"a": 4.913, "b": 8.507, "c": 4.913, "beta": 109.49}, "sites": [["Li", "4i", 0.2521, 0, 0.7471], ["Li", "8j", 0.2483, 0.3348, 0.7496], ["H", "2a", 0, 0, 0], ["H", "4g", 0, 0.3327, 0], ["H", "4h", 0, 0.1666, 0.5], ["F", "2d", 0, 0.5, 0.5]], "relaxed_in": "r²SCAN", "starting_structure": "a calculated one from the Alexandria database"}, "values": {"r²SCAN_gap_without_the_coupling_eV": 4.55, "r²SCAN_gap_with_the_coupling_eV": 4.55, "valence_top_at": "near k = (0.35, 0, 0.35)", "conduction_bottom_at": "zone-boundary point k = (0, 1, 0)", "valence_spin_splitting_meV": 0, "valence_spin_splitting_coefficient_α_eV_Å": 0, "conduction_spin_splitting_meV": 0, "conduction_spin_splitting_coefficient_α_eV_Å": 0}, "ground_state": {"method": "r²SCAN", "program": "dft", "energy_above_hull_meV_per_atom": 11, "magnetic_order": "none"}, "notes_on_the_results": {"notes": ["Without the coupling, neither edge is a threefold level that lies clear of the other bands, so no split-off energy is given."]}, "run_times": {"this_property": ["r²SCAN+SOC single point with band energies (12 atoms, 96 k-points, with a search for the band edges over many further k-points): 5 s on 16 vCPUs (Intel Xeon)."]}}